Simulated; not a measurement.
{"formula": "FrBiCl14", "space_group": "P1", "property": "electric field gradients and quadrupole couplings", "method": {"name": "r²SCAN+rVV10", "program": "dft", "known_error": "In our tests on 74 crystals, 83 quadrupole couplings of various elements lay typically 10% from the measured ones, and within 25% four times in five, though small ones can be far off."}, "notes": ["The gradients are for atoms at rest. Vzz is the tensor's principal value of largest size. A coupling is the size of eQVzz/h, for the isotope's tabulated quadrupole moment Q (Stone, IAEA, INDC(NDS)-0833, 2021, and for Bi arXiv:2503.19488). A site's number counts its element's sites in the structure's order. The gradients are calculated with harder PAW data than usual, which can change the gradients at elements other than Bi by about a tenth.", "Spin–orbit coupling is left out, which can move the gradients at and beside Bi. In our tests it moved some heavy elements' by next to nothing, and Bi's in Bi₂Se₃ by over half.", "The remaining notes are on the crystal's structure and ground state.", "Nearly all the compounds of Fr from which the hull is built are copies of like elements' compounds, so a missing competing phase is likelier than usual.", "DFT overbinds the Cl₃⁻ ion. In our test of the free ion, Cl⁻ and Cl₂ bind by 1.07 eV in CCSD(T), but by 1.50 in r²SCAN and 1.29 in HSE06. So a crystal that holds it can seem more stable than it is, by about that difference for each ion. In our tests on three salts of Br₃⁻ and I₃⁻, which are measured from the solid halogens, r²SCAN and HSE06 differed by under 0.1 eV, against 0.6 to 0.7 for those of F₃⁻.", "The gap of a halide in r²SCAN+rVV10 is typically 25 to 35% too narrow, by our tests."], "caution": "The crystal's structure or ground state is in some doubt; see the notes after the results.", "structure": {"cell": {"a": 7.265, "b": 8.389, "c": 9.569, "alpha": 107.05, "beta": 100.92, "gamma": 94.42}, "sites": [["Fr", "1a", 0, 0, 0], ["Bi", "1a", 0.486, 0.3808, 0.8188], ["Cl", "1a", -0.0403, 0.4449, 0.1745], ["Cl", "1a", 0.0772, 0.3501, 0.343], ["Cl", "1a", 0.1172, 0.3005, 0.6768], ["Cl", "1a", 0.1923, 0.7766, 0.2907], ["Cl", "1a", 0.3345, 0.0122, 0.3534], ["Cl", "1a", 0.3568, 0.7128, 0.9727], ["Cl", "1a", 0.4135, 0.3396, 0.0492], ["Cl", "1a", 0.4598, 0.8798, 0.8706], ["Cl", "1a", 0.4932, 0.3895, 0.4647], ["Cl", "1a", 0.5978, 0.0874, 0.7478], ["Cl", "1a", 0.7596, 0.3546, 0.5608], ["Cl", "1a", 0.8208, 0.5707, 0.9604], ["Cl", "1a", 0.9505, 0.7143, 0.6079], ["Cl", "1a", 1.0305, 0.9613, 0.6275]], "relaxed_in": "r²SCAN+rVV10", "starting_structure": "a guess, made by putting other elements into another crystal's structure, with its cell estimated from like compounds, by learned potentials and a fit to DFT's volumes"}, "values": {"sites": {"Fr": {"Vzz_1e21_V_per_m2": 7.78, "asymmetry": 0.31}, "Bi": {"Vzz_1e21_V_per_m2": -26.4, "asymmetry": 0.77, "Vzz_axis": "at 15° to its shortest bond (to Cl)", "isotope": "209Bi", "quadrupole_coupling_size_MHz": 270, "highest_NQR_line_MHz": 42.7}, "Cl1": {"Vzz_1e21_V_per_m2": 54.2, "asymmetry": 0.11, "isotope": "35Cl", "quadrupole_coupling_size_MHz": 107, "highest_NQR_line_MHz": 53.6}, "Cl2": {"Vzz_1e21_V_per_m2": 45.5, "asymmetry": 0.08, "isotope": "35Cl", "quadrupole_coupling_size_MHz": 90.0, "highest_NQR_line_MHz": 45.0}, "Cl3": {"Vzz_1e21_V_per_m2": 11.1, "asymmetry": 0.79, "isotope": "35Cl", "quadrupole_coupling_size_MHz": 21.9, "highest_NQR_line_MHz": 12.1}, "Cl4": {"Vzz_1e21_V_per_m2": 54.7, "asymmetry": 0.02, "isotope": "35Cl", "quadrupole_coupling_size_MHz": 108, "highest_NQR_line_MHz": 54.0}, "Cl5": {"Vzz_1e21_V_per_m2": 52.5, "asymmetry": 0.02, "isotope": "35Cl", "quadrupole_coupling_size_MHz": 104, "highest_NQR_line_MHz": 51.9}, "Cl6": {"Vzz_1e21_V_per_m2": 42.1, "asymmetry": 0.21, "isotope": "35Cl", "quadrupole_coupling_size_MHz": 83.1, "highest_NQR_line_MHz": 41.8}, "Cl7": {"Vzz_1e21_V_per_m2": 18.9, "asymmetry": 0.03, "isotope": "35Cl", "quadrupole_coupling_size_MHz": 37.3, "highest_NQR_line_MHz": 18.7}, "Cl8": {"Vzz_1e21_V_per_m2": 57.0, "asymmetry": 0.04, "isotope": "35Cl", "quadrupole_coupling_size_MHz": 113, "highest_NQR_line_MHz": 56.3}, "Cl9": {"Vzz_1e21_V_per_m2": 47.8, "asymmetry": 0.01, "isotope": "35Cl", "quadrupole_coupling_size_MHz": 94.4, "highest_NQR_line_MHz": 47.2}, "Cl10": {"Vzz_1e21_V_per_m2": 13.3, "asymmetry": 0.74, "isotope": "35Cl", "quadrupole_coupling_size_MHz": 26.3, "highest_NQR_line_MHz": 14.3}, "Cl11": {"Vzz_1e21_V_per_m2": 53.9, "asymmetry": 0.02, "isotope": "35Cl", "quadrupole_coupling_size_MHz": 106, "highest_NQR_line_MHz": 53.2}, "Cl12": {"Vzz_1e21_V_per_m2": -10.8, "asymmetry": 0.53, "isotope": "35Cl", "quadrupole_coupling_size_MHz": 21.3, "highest_NQR_line_MHz": 11.1}, "Cl13": {"Vzz_1e21_V_per_m2": 49.1, "asymmetry": 0.03, "isotope": "35Cl", "quadrupole_coupling_size_MHz": 97.1, "highest_NQR_line_MHz": 48.5}, "Cl14": {"Vzz_1e21_V_per_m2": 54.8, "asymmetry": 0.03, "isotope": "35Cl", "quadrupole_coupling_size_MHz": 108, "highest_NQR_line_MHz": 54.2}}}, "ground_state": {"method": "r²SCAN+rVV10", "program": "dft", "energy_above_hull_meV_per_atom": 69, "magnetic_order": "none"}, "notes_on_the_results": {"notes": ["By Löwdin's projections, Bi's p orbital along the axis of Vzz holds 0.64 electrons, and the two across it 0.60 each on average. These counts move charge from anions to cations, so they compare only between sites with like neighbours, and to about 0.03 electron. In our tests an imbalance of under 0.2 electron followed the gradient poorly.", "The remaining notes are on the crystal's structure and ground state.", "The crystal's relaxation moved far from the starting structure."]}, "run_times": {"this_property": ["r²SCAN+rVV10 single point with electric field gradients (16 atoms, 80 k-points, 800 eV cutoff): 1.9 min on 16 vCPUs (Intel Xeon).", "r²SCAN+rVV10 single point (16 atoms, 80 k-points): 86 s on 16 vCPUs (Intel Xeon).", "Together these used 53 vCPU-minutes."]}}